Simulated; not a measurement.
{"formula": "Ti3TaN", "space_group": "Pm-3m", "property": "surface energy and work function", "of": {"face": "(1 1 0)", "termination": "half a plane of Ti, with TiTaN at 1.47 Å beneath it as cut"}, "method": {"name": "r²SCAN on a slab", "program": "dft", "known_error": "In our r²SCAN tests, work functions were 0.2 eV too low on average and up to 0.7 (37 faces of 16 crystals), and five elements' mean surface energies within 21% of measurement; compounds' are untested."}, "notes": ["The surface stress is rough: in our test on one face of a metal, it went from 0.8 to 1.9 N/m with the mesh and the thickness.", "The cut leaves half of one plane on each side, and a face that ends in a whole plane can have very different values.", "The cut breaks 32.6 Ti–Ti (2.94 Å), 24.5 Ti–Ta (2.94 Å) and 8.2 Ti–N (2.08 Å) bonds per nm², for the two new faces together.", "The slab is bare and stoichiometric. A learned potential (PET-OMat) chose its cut and starting positions, from which r²SCAN relaxed it. A reconstruction may have been missed, and no other thickness was tried.", "The values leave out spin–orbit coupling."], "structure": {"cell": {"a": 4.164}, "sites": [["Ti", "3c", 0, 0.5, 0.5], ["Ta", "1a", 0, 0, 0], ["N", "1b", 0.5, 0.5, 0.5]], "relaxed_in": "r²SCAN", "starting_structure": "a calculated one from the Open Quantum Materials Database", "slab": {"atoms": 25, "thickness_A": 14.7, "surface_cell": {"a": 4.16, "b": 5.89, "gamma": 90.0}}}, "values": {"surface_energy_J_per_m2": 2.89, "work_function_eV": 3.13, "tensile_surface_stress_averaged_over_directions_N_per_m": 1.3, "outer_atoms_move_out_from_slab_middle_A": {"Ti": -0.33}}, "ground_state": {"method": "r²SCAN", "program": "dft", "energy_above_hull_meV_per_atom": 77, "magnetic_order": "none"}, "notes_on_the_results": {"notes": ["Another cut of this face gives 2.86 J/m², as the mean of its two sides."]}, "run_times": {"this_property": ["The learned potential PET-OMat, first guess at the structure, which DFT may not use (5 atoms): 12 s on 4 vCPUs (AMD EPYC).", "The learned potential PET-OMat, screening and relaxations of candidate slabs, 3 runs (at most 112 atoms): from 23 s (1 face) to 1.7 min (7 faces) on 16 vCPUs (Intel Xeon), summing to 2.6 min.", "r²SCAN relaxation in a fixed cell (20 atoms, 81 k-points, cell with vacuum, 5 steps): 1.7 min on 4 vCPUs (Intel Xeon Platinum 8259CL).", "r²SCAN relaxation in a fixed cell, 4 runs (cell with vacuum): from 34 s (30 atoms, 49 k-points, 6 steps) to 1.9 min (60 atoms, 28 k-points, 9 steps) on 16 vCPUs, summing to 4.7 min.", "r²SCAN single point, 4 runs: from 25 s (5 atoms, 2,704 k-points) to 63 s (20 atoms, 169 k-points, cell with vacuum) on 4 vCPUs, summing to 2.7 min.", "r²SCAN single point, 5 runs: from 24 s (30 atoms, 100 k-points, cell with vacuum) to 83 s (60 atoms, 60 k-points, cell with vacuum) on 16 vCPUs (AMD EPYC), summing to 4.1 min.", "Together these used 3.3 vCPU-hours.", "These runs were for 5 cuts of its faces together."]}}